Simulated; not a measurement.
{"material": "amorphous SiO₂/largely crystalline HfO₂ with an oxide layer of 75% Ga and 25% Al", "family": "dipole layers between amorphous silica and largely crystalline hafnia", "design": {"dopant": "Al", "codopant": "Ga", "share": 75}, "added_cations_1e14_per_cm2": {"Al": 1.81, "Ga": 5.44}, "method": "Learned potentials made this structure. NEP89 quenched the two films, and PET-MAD relaxed them, and then, with every mass set to 25 u, melted the middle of the stack at 5000 K, held it at 3200 K for 4.5 ps, cooled it to 1400 K in 9 ps and then to 100 K, and relaxed it. r²SCAN at 500 eV (PAW, Γ point, dipole correction) then relaxed it for up to 12 steps, towards 0.12 eV/Å. Atoms tagged 0 stayed where the potentials put them, and those tagged 2 moved as one body. The undoped stacks' and crystalline oxides' values were calculated beforehand in the DFT code, with the same PAW files. A threshold shift is the vacuum step of a blank, which is the same stack with a layer of HfO₂, less this stack's.", "check_against_measurements": "This method missed its check: for six elements, differences between mean shifts were 0.32 V off, where 0.25 was allowed and predicting no change gives 0.44. That supports a large change's direction, and not its size. The other quantities are unchecked. Measured with Al alone, in other stacks: +40 mV for each 10¹⁴/cm² (Suarez-Segovia et al., IEEE Electron Device Letters), and +0.12 V for 0.56 nm of its oxide (Zheng et al., IEEE Transactions on Electron Devices, 2022). No measured shift was compared for Ga.", "limits": "There is no silicon channel, gate metal or fixed charge, and the layer was put at the interface by hand. The potentials have no explicit long-range electrostatics. PET-MAD's energies favour large dipoles more than r²SCAN's do, so it probably exaggerates differences between layers. The slab's free faces can set its gap. The melt's height is fixed by an assumed volume for each oxide, which the added thickness mostly repeats.", "note": "This is one small glass. Its step scatters from glass to glass by 0.6 to 1.2 V, depending on the layer, so only the mean of many is a prediction. A state's shares are as the DFT code divides it among the atoms, and another division would give other shares.", "zero_of_the_shifts": "The blank only adds HfO₂ to HfO₂, which should shift nothing, yet its vacuum step lies 0.26 ± 0.05 V from that of the stack with no layer, for an unknown cause. So the zero of these shifts is unsure by about that much, and those from the blank were mostly more negative than the measured ones.", "threshold_shift_of_all_cells_V": {"mean": 0.098, "standard_error": 0.073, "cells": 128, "mean_from_the_stack_with_no_layer": 0.363}, "r2SCAN": {"vacuum_step_hafnia_less_silica_eV": -2.058, "slab_gap_eV": 3.888, "highest_filled_state_shares": {"O": 0.95, "Si": 0.02, "Hf": 0.02, "Ga": 0.0, "Al": 0.01}, "lowest_empty_state_shares": {"O": 0.39, "Si": 0.0, "Hf": 0.6, "Ga": 0.01, "Al": 0.0}, "threshold_shift_V": 0.439, "largest_force_left_eV_per_angstrom": 0.109, "dopants": {"Al": {"effective_coordination_number": 3.87, "oxygen_bond_angstrom": 1.762, "share_of_its_oxygens_on_Si": 0.57, "share_of_its_oxygens_on_Hf": 0.14}, "Ga": {"effective_coordination_number": 4.31, "oxygen_bond_angstrom": 1.893, "share_of_its_oxygens_on_Si": 0.24, "share_of_its_oxygens_on_Hf": 0.71}}, "Si_O_Si_bridges": 42, "oxygens_on_one_Si": 12, "O_O_bonds": 0}, "structure_from_the_learned_potentials": {"cell_angstrom": [10.5, 10.5, 29.0], "elements": "O O O O O O Si Si O Si Si O Si Si O O O Si O O O O O Si O Si O O O O O O Si O O Si Si Si O Si O O O O Si O O O Si O O Si Si Si O Si O O O Si O Si O O O Si O O O Si O O O Hf O Hf O O Hf O O O O O Hf Hf O O O O O O Hf O Hf O O O O Hf O O O O O O Hf Hf Hf Hf O O Hf O O O Hf Hf O O O Hf O O O Hf Hf Hf O Hf O O O Hf Hf O O Hf O O O O O Hf O Ga O O O O Ga O Ga O Al O O Al Ga O Ga O O Ga", "tags": "01001011010111000000111110000110010111011001010100001110001000111111111121122112221212221211211211112221111212112222212221212222212112111211211111111111111111111111", "positions_angstrom": [[6.141, 8.973, 7.623], [9.093, 5.157, 14.391], [9.391, 1.949, 9.382], [10.166, 5.298, 6.576], [0.71, 7.732, 10.234], [6.963, 2.756, 8.735], [8.349, 3.173, 9.479], [9.835, 0.076, 12.585], [1.742, 6.793, 5.804], [3.812, 9.868, 10.932], [8.683, 5.002, 7.183], [8.745, 0.328, 11.415], [7.825, 6.134, 14.47], [1.83, 3.14, 15.039], [5.403, 3.307, 6.777], [3.148, 7.397, 7.981], [1.824, 9.548, 8.306], [3.17, 6.574, 6.577], [3.683, 3.306, 8.755], [4.172, 9.455, 9.372], [5.23, 10.345, 11.554], [5.064, 2.763, 11.021], [8.703, 7.415, 11.19], [3.721, 3.504, 10.425], [3.25, 8.561, 11.711], [0.199, 6.823, 6.327], [8.494, 9.266, 6.899], [4.538, 7.1, 5.848], [6.724, 8.22, 5.327], [2.408, 3.012, 11.278], [3.54, 6.192, 15.824], [7.877, 6.436, 6.961], [0.592, 8.653, 8.893], [3.895, 5.126, 10.689], [10.077, 9.801, 9.376], [9.025, 0.422, 9.839], [10.3, 7.651, 11.601], [5.846, 9.853, 12.938], [7.638, 0.006, 9.137], [7.207, 7.408, 11.815], [6.117, 0.447, 14.078], [3.407, 5.007, 6.828], [8.854, 4.558, 8.756], [0.6, 6.382, 15.665], [5.357, 8.448, 6.266], [7.086, 6.38, 13.068], [4.016, 9.436, 6.608], [2.266, 2.083, 13.832], [8.147, 7.855, 6.117], [7.968, 3.675, 6.497], [6.979, 1.038, 6.789], [7.304, 10.127, 7.61], [1.997, 1.718, 12.22], [5.358, 5.745, 10.263], [6.777, 5.711, 15.64], [4.506, 4.257, 7.744], [0.11, 7.644, 7.729], [5.345, 5.358, 8.657], [7.042, 8.85, 12.585], [3.329, 9.028, 8.056], [9.567, 7.525, 5.349], [6.842, 2.643, 7.125], [7.973, 3.049, 11.024], [3.925, 6.509, 13.131], [2.794, 0.546, 11.401], [6.495, 3.369, 11.614], [6.442, 4.889, 11.068], [9.137, 0.207, 14.026], [5.966, 7.219, 10.714], [3.405, 8.01, 13.228], [10.432, 9.081, 12.376], [0.461, 1.228, 12.282], [10.468, 3.579, 23.671], [7.019, 9.038, 18.339], [10.457, 5.285, 19.986], [10.466, 10.269, 22.146], [5.216, 9.151, 21.858], [7.039, 5.191, 19.82], [5.222, 6.431, 19.52], [5.216, 6.429, 21.659], [5.217, 3.899, 21.849], [6.964, 3.58, 23.668], [3.525, 10.492, 20.069], [8.716, 9.154, 21.853], [5.176, 1.173, 19.534], [6.966, 5.018, 22.139], [10.469, 6.385, 23.611], [10.464, 1.136, 23.622], [3.627, 2.411, 19.028], [1.715, 9.149, 21.854], [5.189, 10.143, 18.112], [3.502, 5.3, 20.044], [1.715, 7.677, 23.242], [3.519, 7.713, 19.379], [5.078, 10.0, 15.802], [8.717, 3.904, 21.857], [8.675, 10.36, 18.203], [6.702, 2.441, 19.235], [1.827, 5.036, 18.043], [5.764, 2.545, 14.815], [5.224, 1.178, 21.662], [8.716, 6.432, 21.656], [3.463, 8.825, 23.673], [6.938, 10.497, 20.011], [1.348, 7.69, 17.747], [1.794, 10.274, 18.222], [7.271, 3.962, 17.947], [1.716, 2.43, 23.247], [8.808, 6.515, 19.554], [5.216, 7.678, 23.245], [10.479, 7.848, 19.819], [0.304, 6.475, 12.558], [10.468, 5.016, 22.139], [3.467, 6.382, 23.615], [1.721, 6.426, 21.657], [10.464, 8.826, 23.67], [3.466, 10.263, 22.144], [0.001, 9.262, 18.348], [6.966, 6.386, 23.614], [6.967, 8.827, 23.671], [8.717, 1.184, 21.662], [1.85, 1.254, 19.576], [1.718, 3.897, 21.853], [8.743, 7.808, 17.931], [3.468, 3.577, 23.67], [3.467, 5.015, 22.14], [8.715, 7.682, 23.241], [5.218, 2.432, 23.244], [3.469, 1.135, 23.614], [8.575, 1.306, 19.527], [1.712, 1.177, 21.664], [8.5, 7.591, 14.963], [4.637, 1.306, 15.993], [6.966, 10.269, 22.146], [0.094, 3.972, 17.556], [10.444, 0.273, 19.981], [6.991, 7.73, 19.86], [8.717, 2.431, 23.248], [2.192, 8.18, 14.249], [8.963, 2.845, 18.306], [6.971, 1.137, 23.622], [0.899, 2.668, 18.769], [8.946, 5.294, 17.722], [1.721, 6.492, 19.482], [7.022, 9.525, 16.234], [5.239, 6.156, 16.461], [4.68, 8.998, 13.848], [3.518, 8.89, 16.537], [4.55, 3.995, 14.481], [0.345, 3.175, 15.739], [8.621, 9.532, 15.254], [5.075, 4.842, 17.891], [3.398, 9.244, 18.367], [2.8, 3.2, 16.317], [0.26, 5.627, 14.058], [5.714, 7.417, 17.725], [1.803, 4.602, 14.155], [3.487, 5.292, 14.247], [3.35, 3.917, 17.922], [6.915, 3.026, 16.317], [9.693, 7.274, 16.38], [10.142, 9.144, 16.291], [6.674, 3.005, 13.135], [2.193, 7.574, 16.004]]}, "structure_after_r2SCAN": {"cell_angstrom": [10.5, 10.5, 29.0], "elements": "O O O O O O Si Si O Si Si O Si Si O O O Si O O O O O Si O Si O O O O O O Si O O Si Si Si O Si O O O O Si O O O Si O O Si Si Si O Si O O O Si O Si O O O Si O O O Si O O O Hf O Hf O O Hf O O O O O Hf Hf O O O O O O Hf O Hf O O O O Hf O O O O O O Hf Hf Hf Hf O O Hf O O O Hf Hf O O O Hf O O O Hf Hf Hf O Hf O O O Hf Hf O O Hf O O O O O Hf O Ga O O O O Ga O Ga O Al O O Al Ga O Ga O O Ga", "tags": "01001011010111000000111110000110010111011001010100001110001000111111111121122112221212221211211211112221111212112222212221212222212112111211211111111111111111111111", "positions_angstrom": [[6.141, 8.973, 7.623], [9.348, 5.02, 14.205], [9.391, 1.949, 9.382], [10.166, 5.298, 6.576], [0.802, 7.724, 10.202], [6.963, 2.756, 8.735], [8.357, 3.172, 9.468], [9.933, 0.025, 12.549], [1.742, 6.793, 5.804], [3.931, 9.804, 10.933], [8.683, 5.002, 7.183], [8.806, 0.327, 11.424], [8.089, 5.986, 14.385], [2.003, 3.018, 14.891], [5.403, 3.307, 6.777], [3.148, 7.397, 7.981], [1.824, 9.548, 8.306], [3.17, 6.574, 6.577], [3.683, 3.306, 8.755], [4.172, 9.455, 9.372], [5.361, 10.29, 11.523], [5.082, 2.735, 10.997], [8.838, 7.262, 11.17], [3.744, 3.49, 10.404], [3.434, 8.467, 11.692], [0.199, 6.823, 6.327], [8.494, 9.266, 6.899], [4.538, 7.1, 5.848], [6.724, 8.22, 5.327], [2.442, 2.939, 11.223], [3.81, 6.137, 15.772], [7.877, 6.436, 6.961], [0.592, 8.653, 8.893], [3.924, 5.105, 10.7], [10.077, 9.801, 9.376], [9.029, 0.422, 9.836], [10.423, 7.582, 11.573], [6.04, 9.778, 12.869], [7.638, 0.006, 9.137], [7.339, 7.307, 11.789], [6.317, 0.383, 14.001], [3.407, 5.007, 6.828], [8.854, 4.558, 8.756], [0.908, 6.196, 15.567], [5.357, 8.448, 6.266], [7.22, 6.303, 13.072], [4.016, 9.436, 6.608], [2.494, 1.947, 13.745], [8.147, 7.855, 6.117], [7.968, 3.675, 6.497], [6.979, 1.038, 6.789], [7.304, 10.127, 7.61], [2.103, 1.632, 12.154], [5.383, 5.733, 10.26], [7.128, 5.5, 15.629], [4.506, 4.257, 7.744], [0.11, 7.644, 7.729], [5.345, 5.358, 8.657], [7.232, 8.775, 12.518], [3.329, 9.028, 8.056], [9.567, 7.525, 5.349], [6.842, 2.643, 7.125], [7.999, 3.037, 11.016], [4.165, 6.404, 13.109], [2.9, 0.459, 11.379], [6.512, 3.341, 11.57], [6.467, 4.865, 11.051], [9.304, 0.133, 14.02], [6.06, 7.18, 10.717], [3.639, 7.908, 13.191], [10.493, 9.018, 12.34], [0.569, 1.165, 12.249], [10.872, 3.534, 23.512], [7.392, 8.984, 18.222], [10.834, 5.244, 19.861], [10.87, 10.224, 21.986], [5.621, 9.106, 21.699], [7.46, 5.138, 19.609], [5.612, 6.368, 19.363], [5.62, 6.384, 21.5], [5.621, 3.854, 21.69], [7.369, 3.535, 23.509], [3.922, 10.435, 19.914], [9.12, 9.109, 21.693], [5.586, 1.139, 19.374], [7.37, 4.973, 21.98], [10.873, 6.34, 23.451], [10.868, 1.091, 23.463], [3.997, 2.338, 18.874], [2.12, 9.104, 21.694], [5.561, 10.069, 17.988], [3.903, 5.227, 19.897], [2.12, 7.632, 23.083], [3.904, 7.651, 19.262], [5.376, 9.914, 15.729], [9.121, 3.859, 21.697], [9.058, 10.346, 18.009], [7.097, 2.397, 19.008], [2.21, 4.986, 17.966], [5.979, 2.43, 14.811], [5.628, 1.133, 21.502], [9.12, 6.387, 21.497], [3.868, 8.78, 23.514], [7.35, 10.478, 19.851], [1.698, 7.601, 17.644], [2.159, 10.194, 18.071], [7.679, 3.94, 17.7], [2.12, 2.385, 23.088], [9.199, 6.458, 19.424], [5.62, 7.633, 23.086], [10.841, 7.814, 19.696], [0.533, 6.435, 12.5], [10.873, 4.971, 21.98], [3.871, 6.338, 23.455], [2.125, 6.382, 21.497], [10.869, 8.782, 23.51], [3.87, 10.218, 21.985], [0.358, 9.181, 18.187], [7.37, 6.341, 23.454], [7.371, 8.782, 23.512], [9.122, 1.139, 21.502], [2.224, 1.177, 19.411], [2.122, 3.852, 21.693], [9.066, 7.772, 17.853], [3.872, 3.532, 23.51], [3.872, 4.97, 21.98], [9.12, 7.637, 23.082], [5.622, 2.387, 23.084], [3.873, 1.09, 23.455], [8.987, 1.29, 19.325], [2.117, 1.132, 21.505], [8.768, 7.416, 14.914], [4.826, 1.21, 15.954], [7.371, 10.225, 21.987], [0.574, 3.853, 17.31], [10.82, 0.207, 19.824], [7.323, 7.687, 19.752], [9.121, 2.386, 23.089], [2.415, 8.114, 14.187], [9.356, 2.873, 18.112], [7.375, 1.092, 23.462], [1.23, 2.587, 18.66], [9.45, 5.317, 17.465], [2.102, 6.442, 19.354], [7.33, 9.417, 16.123], [5.54, 6.052, 16.332], [4.916, 8.893, 13.791], [3.848, 8.792, 16.442], [4.75, 3.926, 14.71], [0.484, 3.015, 15.477], [8.954, 9.35, 15.195], [5.426, 4.742, 17.746], [3.772, 9.183, 18.263], [2.747, 3.154, 16.331], [0.518, 5.513, 13.947], [6.086, 7.324, 17.577], [2.07, 4.478, 14.021], [3.724, 5.194, 14.234], [3.704, 3.863, 17.818], [7.26, 2.822, 16.211], [9.951, 6.997, 16.334], [10.491, 8.915, 16.157], [6.681, 3.013, 13.093], [2.46, 7.504, 15.917]]}, "run_times": ["melt and quench of 2 cells with the learned potential PET-MAD, 64 runs (164 atoms): 2,758 to 4,999 s each on 4 vCPUs (AMD EPYC, Intel Xeon).", "r²SCAN relaxation, 128 runs (164 atoms): 114 to 558 s each on 16 vCPUs (AMD EPYC, Intel Xeon).", "HSE06 single point, 4 runs (164 atoms): 427 to 525 s each on 16 vCPUs (AMD EPYC)."]}